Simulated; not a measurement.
{"formula": "YSc2IO8", "space_group": "Cmmm", "property": "Bader charges", "method": {"name": "r²SCAN, with Bader's analysis of the density", "program": "our DFT code", "known_error": "In our tests on over 100 crystals, our DFT code's and VASP's mean charges of an element differed by 0.01 e in the median, and by about 0.3 e at most, in perchlorates, where our DFT code's match a calculation with all the electrons."}, "notes": ["Sites are numbered by element in the order of the structure's list, and are given only where an element's atoms differ by 0.05 e or more.", "A Bader charge is not an oxidation state: in a salt it's usually smaller, and in an alloy it also counts how the atoms share the space.", "Our own script averages the atoms' charges, and gives any maximum of the density on a bond between two like atoms of a non-metal or metalloid to those atoms.", "The values leave out spin–orbit coupling.", "The remaining notes are on the crystal's structure and ground state.", "The gap in r²SCAN is typically 20 to 30% too narrow, by our tests."], "values": {"mean_charges_e": {"Y": 2.29, "Sc": 2.13, "I": 3.72, "O": -1.28}, "charges_of_unlike_sites_e": {"O1": -1.36, "O2": -1.25, "O3": -1.27}, "mean_basin_volumes_Å3": {"Y": 12.4, "Sc": 8.7, "I": 8.3, "O": 14.1}}, "structure": {"cell": {"a": 6.773, "b": 6.788, "c": 6.555}, "sites": [["Y", "2a", 0, 0, 0], ["Sc", "4l", 0, 0.5, 0.2424], ["I", "2d", 0, 0, 0.5], ["O", "4i", 0, 0.3177, 0], ["O", "4j", 0, 0.2773, 0.5], ["O", "8o", 0.1895, 0, 0.2899]], "relaxed_in": "r²SCAN", "starting_structure": "a calculated one from the Alexandria database"}, "ground_state": {"method": "r²SCAN", "program": "our DFT code", "energy_above_hull_meV_per_atom": 34, "magnetic_order": "none"}, "run_times": {"this_property": ["Our DFT code, r²SCAN single point with Bader charges (12 atoms, 256 k-points): 18 s on 4 vCPUs (Intel Xeon)."]}}